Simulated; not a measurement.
{"formula": "CoRuGaSi", "space_group": "F-43m", "property": "plasma frequency and Fermi velocity", "method": {"name": "r²SCAN", "program": "The DFT code and BoltzTraP2 26.3.1", "known_error": "In our tests on 28 metals, its plasma frequencies missed the measured ones by 13% in the median and were mostly too high, most of all in the magnets Fe and FeSn, at 1.7 and 2.6 times the measured."}, "notes": ["BoltzTraP2 interpolated the bands from 486 irreducible k-points. The sums over the Fermi surface are at 300 K, without spin–orbit coupling. The plasma frequency is Drude's, unscreened. All electrons are taken to have one mean free path λ, which isn't calculated. Correlations that make electrons heavier are left out.", "These are the figures of the magnetic order that is given, and can change much with that order.", "The remaining notes are on the crystal's structure and ground state.", "r²SCAN puts the magnetic metals Cr, Fe and Co too low in energy beside many of their compounds, so one that has been made can seem unstable, most of all where that element is among its competing phases.", "r²SCAN can give a metal moments that are too large, or that the real one lacks, and can choose the wrong order."], "values": {"plasma_frequency_eV": 4.61, "rms_fermi_velocity_1e5_m_per_s": 6.0, "resistivity_times_mean_free_path_1e-16_ohm_m2": 16.4}, "structure": {"cell": {"a": 5.775}, "sites": [["Co", "4a", 0, 0, 0], ["Ru", "4b", 0.5, 0.5, 0.5], ["Ga", "4c", 0.25, 0.25, 0.25], ["Si", "4d", 0.75, 0.75, 0.75]], "relaxed_in": "r²SCAN", "starting_structure": "a calculated one from the Alexandria database"}, "ground_state": {"method": "r²SCAN", "program": "dft", "energy_above_hull_meV_per_atom": 105, "magnetic_order": "antiferromagnetic"}, "notes_on_the_results": {"notes": ["On their own k-mesh, these sums have 0.27 states per eV and atom at the Fermi level."]}, "run_times": {"this_property": ["r²SCAN single point with band energies, 5 runs (8 atoms, 864 k-points, spin-polarised): from 12 s (bands at 84 k-points) to 25 s (bands at 320 k-points) on 16 vCPUs (AMD EPYC), summing to 93 s.", "BoltzTraP2, band interpolation and Boltzmann transport, 3 runs (8 atoms, 12 bands): from 14 s (84 irreducible k-points) to 21 s (486 irreducible k-points) on 4 vCPUs (Intel Xeon), summing to 56 s.", "Together these used 29 vCPU-minutes."]}}